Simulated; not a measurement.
{"material": "LaSn₃ on H-terminated diamond(001)", "family": "contacts to diamond", "design": {"semiconductor": "diamond", "face": "(001)", "contact": "LaSn3", "termination": "H"}, "name": "LaSn₃ on H-terminated diamond(001)", "semiconductor": "diamond", "semiconductor_face": "(001)", "contact": "LaSn3", "contact_structure": "relaxed from COD 5910073", "contact_space_group": "Pm-3m", "spin": "none, so any magnetic order is left out", "terminating_element": "H", "segregated_element": null, "method": "Periodic cells of alternating semiconductor and contact, each with two interfaces and its own orientation of the contact, which takes the strain. The learned potential PET-MAD chose each cell's endings and arrangement. Our DFT code then relaxed all but the semiconductor's middle in r²SCAN (PAW, 480 eV). A barrier joins r²SCAN's Fermi level to the bulk's HSE06 band edges through the electrostatic potential in that middle, with spin–orbit coupling in the valence edge. It and the interface energy are means of the cell's two interfaces. The interface energy is against the bulk semiconductor and the strained contact, whose strain energy is the learned potential's, at the chemical potentials given, which are in the middle of any range that is left free, and against the pure element for any added atoms. That with no reservoir has each cell at the potentials that favour it least, of those that the two crystals allow. A relaxation has settled once its forces are under 0.12 eV/Å and the next step promises under 0.03 eV, or once they are under 0.35 eV/Å and two steps have gained under 0.03 eV.", "check_against_measurements": {"summary": "This method failed its comparison with measurements on such contacts. Against published hole barriers of 38 contacts on bare or terminated diamond, it was 0.62 eV off (root mean square), and 0.31 eV too high on average. The difference between two contacts or terminations was 0.66 eV off, which ties with the 0.67 eV of predicting none. Compounds and interface energies are unchecked. That comparison came before terminated faces were made to keep their order, and a rerun of most of those cases was no better. The calculated gap is 5.30 eV, against a measured 5.47 (as quoted by Baumann and Nemanich, Journal of Applied Physics 83, 2072, 1998). So these values are this method's, and aren't known to be a real contact's.", "properties": {}}, "notes": ["with one cell, the barrier is that of the arrangement found, and another search could give a different one", "every interface is clean and at 0 K; the search lets the outer 3 to 4 Å of each crystal mix, which for a reactive metal can take up most or all of the contact, as that may be only 11 Å thick", "the search is short and can miss the lowest arrangement, and the barriers have no image lowering or band bending", "the k-mesh is shifted to leave out the zone's centre, so states at a band's very edge aren't sampled; a negative barrier means that the Fermi level lies in the band, and its size is rough", "VASP supplied the band edges' small steps from the k-mesh to the true extrema, and the spin–orbit shift", "each face has one terminating atom for each of its outer atoms, and the search favoured arrangements that keep that layer on it under the contact"], "electron_barrier_eV": 4.12, "hole_barrier_eV": 1.17, "hse06_band_gap_eV": 5.3, "interface_energy_J_per_m2": 0.65, "interface_energy_with_no_reservoir_J_per_m2": 0.92, "values_are": "means over the cells", "cells_without_a_result": 0, "barrier_standard_error_eV": 0.14, "barrier_standard_error_is": "from the 0.14 eV by which such a contact's cells usually scatter", "chemical_potentials_against_the_elements_eV": {"C": 0.0, "La": -1.31, "Sn": -0.44}, "cells": [{"contact_face": "(100)", "contact_strains_percent": [4.9, 4.9], "area_angstrom2": 25.4, "formula": "C88H8La4Sn10", "electron_barrier_eV": 4.12, "hole_barrier_eV": 1.17, "interface_energy_J_per_m2": 0.65, "k_mesh": [6, 6, 1], "largest_force_eV_per_angstrom": 0.171, "relaxation_settled": true, "thickest_mixed_layer_angstrom": 0.0, "contact_atoms": 14, "contact_atoms_over_3.6_angstrom_from_the_semiconductors": 14, "structure_from_the_learned_potential": {"lattice_angstrom": [[5.035, 0.0, 0.0], [0.0, 5.035, 0.0], [-1.234, -0.003, 39.98]], "species": ["Sn", "Sn", "La", "Sn", "H", "H", "H", "H", "C", "C", "C", "C", "C", "C", "C", "C", "C", "C", "C", "C", "C", "C", "C", "C", "C", "C", "C", "C", "C", "C", "C", "C", "C", "C", "C", "C", "C", "C", "C", "C", "C", "C", "C", "C", "C", "C", "C", "C", "C", "C", "C", "C", "C", "C", "C", "C", "C", "C", "C", "C", "C", "C", "C", "C", "C", "C", "C", "C", "C", "C", "C", "C", "C", "C", "C", "C", "C", "C", "C", "C", "C", "C", "C", "C", "C", "C", "C", "C", "C", "C", "C", "C", "C", "C", "C", "C", "H", "H", "H", "H", "Sn", "La", "Sn", "Sn", "Sn", "La", "Sn", "Sn", "Sn", "La"], "cartesian_positions_angstrom": [[3.759, 2.559, -15.896], [1.231, 0.003, -15.895], [1.241, 2.522, -13.83], [3.757, 0.001, -13.816], [5.028, 1.267, -10.714], [2.529, 3.773, -10.715], [5.029, 3.77, -10.716], [2.527, 1.269, -10.715], [2.519, 3.33, -9.711], [5.037, 3.328, -9.712], [5.036, 1.712, -9.713], [2.517, 1.712, -9.711], [1.259, 1.354, -8.904], [1.26, 3.686, -8.903], [3.777, 3.687, -8.903], [3.776, 1.356, -8.904], [3.774, 5.038, -8.093], [1.258, 0.002, -8.092], [1.259, 2.52, -7.914], [3.778, 2.522, -7.915], [5.033, 0.004, -7.168], [2.516, 5.039, -7.166], [5.036, 2.521, -7.063], [2.518, 2.521, -7.065], [5.035, 3.796, -6.226], [5.034, 1.246, -6.223], [2.519, 3.794, -6.227], [2.518, 1.248, -6.224], [1.259, 3.794, -5.34], [3.775, 1.246, -5.334], [1.258, 1.247, -5.336], [3.776, 3.794, -5.337], [1.259, 2.521, -4.455], [3.777, 2.521, -4.454], [1.259, 5.037, -4.444], [3.778, 0.002, -4.442], [2.518, 2.518, -3.561], [2.518, 0.0, -3.561], [0.0, 2.518, -3.561], [0.0, 0.0, -3.561], [2.518, 3.777, -2.67], [2.518, 1.259, -2.67], [0.0, 3.777, -2.67], [0.0, 1.259, -2.67], [3.777, 1.259, -1.78], [3.777, 3.777, -1.78], [1.259, 1.259, -1.78], [1.259, 3.777, -1.78], [3.777, 2.518, -0.89], [3.777, 5.036, -0.89], [1.259, 2.518, -0.89], [1.259, 5.036, -0.89], [0.0, 0.0, 0.0], [0.0, 2.518, 0.0], [2.518, 0.0, 0.0], [2.518, 2.518, 0.0], [0.0, 1.259, 0.89], [0.0, 3.777, 0.89], [2.518, 1.259, 0.89], [2.518, 3.777, 0.89], [1.259, 3.777, 1.78], [1.259, 1.259, 1.78], [3.777, 3.777, 1.78], [3.777, 1.259, 1.78], [1.259, 0.0, 2.67], [1.259, 2.518, 2.67], [3.777, 0.0, 2.67], [3.777, 2.518, 2.67], [2.518, 2.518, 3.561], [2.518, 0.0, 3.561], [5.036, 2.518, 3.561], [5.036, 0.0, 3.561], [-0.008, 3.79, 4.449], [-0.004, 1.246, 4.45], [2.513, 3.791, 4.449], [2.516, 1.245, 4.45], [3.771, 3.792, 5.338], [1.253, 3.79, 5.333], [1.256, 1.244, 5.337], [3.774, 1.244, 5.338], [1.256, 2.518, 6.173], [3.773, 2.518, 6.175], [3.771, 5.036, 6.282], [1.254, 5.032, 6.279], [2.514, 2.518, 7.026], [-0.003, 2.519, 7.025], [2.511, 0.001, 7.207], [-0.004, 5.034, 7.206], [2.512, 3.683, 8.015], [0.002, 1.353, 8.014], [2.519, 1.354, 8.015], [-0.002, 3.682, 8.016], [3.778, 1.711, 8.821], [1.256, 3.325, 8.824], [1.261, 1.707, 8.824], [3.773, 3.327, 8.821], [1.265, 3.765, 9.83], [3.772, 1.268, 9.825], [3.766, 3.77, 9.825], [1.267, 1.267, 9.829], [2.511, 0.001, 12.918], [-0.007, 2.519, 12.93], [5.028, 0.001, 14.992], [2.515, 2.551, 14.993], [2.522, -0.001, 17.338], [0.003, 2.509, 17.233], [5.029, 0.0, 19.539], [2.522, 2.557, 19.54], [2.525, 0.002, 21.747], [0.008, 2.512, 21.851]]}, "structure_relaxed_in_r2scan": {"lattice_angstrom": [[5.035, 0.0, 0.0], [0.0, 5.035, 0.0], [-1.212, -0.007, 40.045]], "species": ["Sn", "Sn", "La", "Sn", "H", "H", "H", "H", "C", "C", "C", "C", "C", "C", "C", "C", "C", "C", "C", "C", "C", "C", "C", "C", "C", "C", "C", "C", "C", "C", "C", "C", "C", "C", "C", "C", "C", "C", "C", "C", "C", "C", "C", "C", "C", "C", "C", "C", "C", "C", "C", "C", "C", "C", "C", "C", "C", "C", "C", "C", "C", "C", "C", "C", "C", "C", "C", "C", "C", "C", "C", "C", "C", "C", "C", "C", "C", "C", "C", "C", "C", "C", "C", "C", "C", "C", "C", "C", "C", "C", "C", "C", "C", "C", "C", "C", "H", "H", "H", "H", "Sn", "La", "Sn", "Sn", "Sn", "La", "Sn", "Sn", "Sn", "La"], "cartesian_positions_angstrom": [[3.729, 2.53, -15.893], [1.21, 0.004, -15.895], [1.211, 2.52, -13.835], [3.729, 0.007, -13.767], [5.025, 1.271, -10.726], [2.524, 3.767, -10.728], [5.026, 3.762, -10.727], [2.525, 1.274, -10.727], [2.514, 3.33, -9.723], [5.033, 3.328, -9.721], [5.034, 1.707, -9.72], [2.514, 1.709, -9.721], [1.257, 1.35, -8.911], [1.256, 3.686, -8.912], [3.773, 3.686, -8.912], [3.773, 1.351, -8.912], [3.774, 5.036, -8.106], [1.258, 0.0, -8.105], [1.257, 2.518, -7.916], [3.775, 2.519, -7.917], [5.033, -0.002, -7.18], [2.516, 5.035, -7.178], [5.034, 2.514, -7.066], [2.516, 2.516, -7.067], [5.035, 3.788, -6.232], [5.034, 1.242, -6.232], [2.517, 3.789, -6.23], [2.518, 1.244, -6.23], [1.258, 3.793, -5.34], [3.776, 1.244, -5.34], [1.258, 1.243, -5.34], [3.777, 3.794, -5.339], [1.259, 2.518, -4.457], [3.777, 2.519, -4.457], [1.259, 5.036, -4.444], [3.776, 0.001, -4.444], [2.518, 2.518, -3.561], [2.518, 0.0, -3.561], [0.0, 2.518, -3.561], [0.0, 0.0, -3.561], [2.518, 3.777, -2.67], [2.518, 1.259, -2.67], [0.0, 3.777, -2.67], [0.0, 1.259, -2.67], [3.777, 1.259, -1.78], [3.777, 3.777, -1.78], [1.259, 1.259, -1.78], [1.259, 3.777, -1.78], [3.777, 2.518, -0.89], [3.777, 5.036, -0.89], [1.259, 2.518, -0.89], [1.259, 5.036, -0.89], [0.0, 0.0, 0.0], [0.0, 2.518, 0.0], [2.518, 0.0, 0.0], [2.518, 2.518, 0.0], [0.0, 1.259, 0.89], [0.0, 3.777, 0.89], [2.518, 1.259, 0.89], [2.518, 3.777, 0.89], [1.259, 3.777, 1.78], [1.259, 1.259, 1.78], [3.777, 3.777, 1.78], [3.777, 1.259, 1.78], [1.259, 0.0, 2.67], [1.259, 2.518, 2.67], [3.777, 0.0, 2.67], [3.777, 2.518, 2.67], [2.518, 2.518, 3.561], [2.518, 0.0, 3.561], [5.036, 2.518, 3.561], [5.036, 0.0, 3.561], [0.001, 3.79, 4.449], [0.002, 1.246, 4.448], [2.518, 3.79, 4.448], [2.519, 1.246, 4.449], [3.777, 3.79, 5.34], [1.26, 3.789, 5.34], [1.26, 1.244, 5.34], [3.778, 1.245, 5.339], [1.258, 2.517, 6.178], [3.775, 2.517, 6.176], [3.776, 5.036, 6.288], [1.257, 5.033, 6.289], [2.517, 2.518, 7.028], [-0.002, 2.518, 7.028], [2.516, 0.0, 7.214], [-0.001, 5.034, 7.214], [2.517, 3.687, 8.021], [-0.003, 1.348, 8.02], [2.514, 1.348, 8.02], [-0.002, 3.687, 8.021], [3.774, 1.709, 8.825], [1.256, 3.325, 8.826], [1.256, 1.705, 8.829], [3.777, 3.33, 8.831], [1.268, 3.761, 9.832], [3.766, 1.273, 9.831], [3.769, 3.768, 9.836], [1.262, 1.268, 9.834], [2.512, 0.005, 12.841], [-0.005, 2.518, 12.914], [5.028, 0.001, 14.968], [2.513, 2.529, 14.965], [2.513, 0.006, 17.293], [-0.004, 2.52, 17.202], [5.024, 0.007, 19.553], [2.514, 2.556, 19.553], [2.515, 0.003, 21.815], [-0.001, 2.516, 21.906]]}}], "notes_on_the_results": {"notes": ["the search could add or remove atoms at the chemical potentials given, as if from a reservoir, and the interface energy includes what that gained; had the two crystals been their only source, with pure elements left over, the same cells would give 0.92 J/m², or less if those elements reacted in turn"]}, "run_times": ["structure search with the learned potential PET-MAD (110 atoms): 844 s on 16 vCPUs (Intel Xeon).", "r²SCAN relaxation in our DFT code (110 atoms): 188 s on 16 vCPUs (AMD EPYC).", "r²SCAN single point in our DFT code (110 atoms): 136 s on 16 vCPUs (AMD EPYC)."]}